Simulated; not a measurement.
{"formula": "AlAsO4", "space_group": "P3_121", "property": "point defect", "of": {"defect": "Mg on Al's site"}, "method": {"name": "DD-RSH-CAM supercell at one k-point, with the atoms held where r²SCAN left them after a search in PBEsol, and corrected for its size", "program": "VASP 6.6.1, with our DFT code for the band gap and the permittivities, and pydefect 0.10.1 for the correction", "known_error": "Four deep acceptors' levels were 0.4 to 1.2 eV deeper than measured."}, "notes": ["Charges from +3 to −1 were calculated, in a supercell of 72 atoms whose images lie 10.1 Å apart. There, at one k-point, VASP relaxed 15 defect structures with PBEsol, and then, with r²SCAN, the best at each charge that the defect held. A relaxation stops, often at its first step in the second functional, once it is predicted to gain under 4 meV more in the first or 8 meV in the second, and that gain is counted. One that runs out of steps may have up to 50 meV left. The size correction (after Kumagai and Oba) uses a static permittivity of 4.9 to 5.0 by axis.", "In our tests on nine oxides of Zn, Cd or main-group metals, DD-RSH-CAM's gap was always wider than the measured one, by 0.7 eV on average. So this gap may be too wide, and levels may lie nearer one edge or both than is given.", "The remaining notes are on the crystal's structure and ground state.", "The gap in r²SCAN is typically 20 to 30% too narrow, by our tests."], "caution": "Some of these results are doubtful; see the notes after them.", "structure": {"cell": {"a": 5.035, "c": 11.265}, "sites": [["Al", "3a", 0.4576, 0, "1/3"], ["As", "3b", 0.4557, 0, "5/6"], ["O", "6c", 0.1087, 0.7019, 0.2809], ["O", "6c", 0.1178, 0.7138, 0.7866]], "relaxed_in": "r²SCAN", "starting_structure": "a measured one from the Crystallography Open Database"}, "values": {"host_band_gap_eV": 9.28, "stable_charges": null, "transition_levels": [{"charges": "+2/0", "above_valence_band_eV": null, "below_conduction_band_eV": null}, {"charges": "0/-1", "above_valence_band_eV": 3.49, "below_conduction_band_eV": 5.79}]}, "ground_state": {"method": "r²SCAN", "program": "our DFT code", "energy_above_hull_meV_per_atom": 0, "magnetic_order": "none"}, "notes_on_the_results": {"notes": ["VASP then ran DD-RSH-CAM on six of the defect's structures and on the perfect cell, with the atoms held. Those are the states that were stable in r²SCAN or might become so, and the hybrid hasn't tested any other charge. The valence-band top is the perfect cell's highest level, moved by r²SCAN's step from its k-point to the true top, and the gap of 9.3 eV is DD-RSH-CAM's by our DFT code. DD-RSH-CAM's share of exact exchange falls from 100% at short range to 39% at long range, which is the inverse of the crystal's electronic permittivity, and is half way between at 0.4 Å.", "At a charge of +1 it was run only without spin, between two states that have spin. So a lower state there may have been missed, and the level that skips it isn't settled.", "As the Fermi level rises through the gap, the defect's charge seems to go from +2 to 0, then −1. (+2/0) isn't settled, and came out 1.69 eV above the valence-band top and 7.60 eV below the conduction-band bottom. It takes more than one electron at once (negative U), and there the charge +1 lies 0.60 eV higher. (0/−1) lies 3.49 eV above the valence-band top and 5.79 eV below the conduction-band bottom.", "Counting from the valence-band top, the study from r²SCAN's energies, in HSE06's gap of 6.3 eV, has (0/−1) at 2.31 eV. That puts (0/−1) 3.97 eV below HSE06's conduction-band bottom.", "At a charge of −1, it has 4 O at 1.91 Å, where Al had 4 O at 1.75 Å. At a charge of 0, with one unpaired electron and 89% of the atoms' spin on one O, it has 4 O at 1.88 to 2.07 Å, where Al had 4 O at 1.75 Å. At a charge of +2, with one unpaired electron and 90% of the atoms' spin on two O, it has 4 O at 1.93 to 2.10 Å, where Al had 4 O at 1.75 Å, and lies 2.3 Å off the site, and 5 O atoms have moved 1.0 to 1.4 Å off their sites.", "At a charge of +2, DD-RSH-CAM leaves a force of 4.5 eV/Å, net of any in the perfect cell, on an atom, so that state might gain up to some tenths of an eV by relaxing. The study in r²SCAN traps a hole 2.31 eV from the valence-band top, at a charge of 0. Methods can differ by half an eV or more on such a carrier, even on one structure.", "At a charge of +2 it has moved so far that it is really an interstitial beside a vacancy. Only the nearest neighbours are listed, so longer bonds may be left out.", "No starting structure put a second hole into the first one's distortion, so a state with two may lie lower than any here, which would deepen its level or add one."]}, "run_times": {"this_property": ["Our DFT code, r²SCAN DFPT permittivity and Born charges with their ground state (18 atoms, 50 k-points, 72-point k-mesh for the field's response in a reduced basis): 1.9 min on 16 vCPUs (AMD EPYC).", "Our DFT code, RPA@r²SCAN dielectric matrix at one q-point with its ground state (18 atoms, 4 k-points, 1,032 empty bands, 150 eV screening cutoff): 24 s on 16 vCPUs (AMD EPYC).", "Our DFT code, DD-RSH-CAM single point (18 atoms, 36 k-points): 32 s on 16 vCPUs (Intel Xeon).", "Our DFT code, DD-RSH-CAM's screened stand-in single point with band energies (18 atoms, 36 k-points, bands at 1 k-point): 43 s on 16 vCPUs (AMD EPYC).", "Our DFT code, r²SCAN single point (18 atoms, 50 k-points): 6 s on 4 vCPUs (Intel Xeon).", "Our DFT code, HSE06 single point with band energies (18 atoms, 36 k-points, bands at 1 k-point): 31 s on 16 vCPUs (Intel Xeon).", "Our DFT code, r²SCAN single point with band energies (18 atoms, 72 k-points, bands at 4 k-points): 9 s on 4 vCPUs (Intel Xeon).", "Our DFT code, r²SCAN DFPT Γ-point phonons, permittivity and Born charges with their ground state (18 atoms, 50 k-points, 72-point k-mesh for the field's response in a reduced basis): 7.9 min on 16 vCPUs (Intel Xeon).", "pydefect, finite-size charge corrections, 27 runs: 2 to 4 s each on 4 vCPUs, summing to 69 s.", "Its runs, timed or not, include those on the perfect crystal, and the semilocal search for the defect's structures."]}}